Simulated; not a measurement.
{"material": "amorphous SiO₂/largely crystalline HfO₂ with an oxide layer of Be", "family": "dipole layers between amorphous silica and largely crystalline hafnia", "design": {"dopant": "Be", "codopant": null, "share": 50}, "added_cations_1e14_per_cm2": {"Be": 7.26}, "method": "Learned potentials made this structure. NEP89 quenched the two films, and PET-MAD relaxed them, and then, with every mass set to 25 u, melted the middle of the stack at 5000 K, held it at 3200 K for 4.5 ps, cooled it to 1400 K in 9 ps and then to 100 K, and relaxed it. r²SCAN at 500 eV (PAW, Γ point, dipole correction) then relaxed it for up to 12 steps, towards 0.12 eV/Å. Atoms tagged 0 stayed where the potentials put them, and those tagged 2 moved as one body. The undoped stacks' and crystalline oxides' values were calculated beforehand in the DFT code, with the same PAW files. A threshold shift is the vacuum step of a blank, which is the same stack with a layer of HfO₂, less this stack's.", "check_against_measurements": "This method missed its check: for six elements, differences between mean shifts were 0.32 V off, where 0.25 was allowed and predicting no change gives 0.44. That supports a large change's direction, and not its size. The other quantities are unchecked. No measured shift was compared for Be.", "limits": "There is no silicon channel, gate metal or fixed charge, and the layer was put at the interface by hand. The potentials have no explicit long-range electrostatics. PET-MAD's energies favour large dipoles more than r²SCAN's do, so it probably exaggerates differences between layers. The slab's free faces can set its gap. The melt's height is fixed by an assumed volume for each oxide, which the added thickness mostly repeats.", "note": "This is one small glass. Its step scatters from glass to glass by 0.6 to 1.2 V, depending on the layer, so only the mean of many is a prediction. A state's shares are as the DFT code divides it among the atoms, and another division would give other shares.", "zero_of_the_shifts": "The blank only adds HfO₂ to HfO₂, which should shift nothing, yet its vacuum step lies 0.26 ± 0.05 V from that of the stack with no layer, for an unknown cause. So the zero of these shifts is unsure by about that much, and those from the blank were mostly more negative than the measured ones.", "threshold_shift_of_all_cells_V": {"mean": 0.151, "standard_error": 0.078, "cells": 127, "mean_from_the_stack_with_no_layer": 0.411}, "r2SCAN": {"vacuum_step_hafnia_less_silica_eV": -1.76, "slab_gap_eV": 4.546, "highest_filled_state_shares": {"Si": 0.01, "O": 0.94, "Hf": 0.03, "Be": 0.01}, "lowest_empty_state_shares": {"Si": 0.0, "O": 0.39, "Hf": 0.61, "Be": 0.0}, "threshold_shift_V": 0.066, "largest_force_left_eV_per_angstrom": 0.099, "dopants": {"Be": {"effective_coordination_number": 3.01, "oxygen_bond_angstrom": 1.562, "share_of_its_oxygens_on_Si": 0.59, "share_of_its_oxygens_on_Hf": 0.59}}, "Si_O_Si_bridges": 37, "oxygens_on_one_Si": 22, "O_O_bonds": 0}, "structure_from_the_learned_potentials": {"cell_angstrom": [10.5, 10.5, 28.0], "elements": "Si O O O O O Si O O O O O Si Si O Si O O O Si O O O Si O Si Si Si O O Si Si O Si Si Si O O O Si Si O Si O O Si O O O O O Si O Si O O O O Si O Si O Si O O O O O O O O O O O O O O O Hf Hf O O O O O Hf Hf Hf Hf O O O O O O O Hf O Hf Hf O Hf O Hf Hf O O O O O Hf O O O O O O Hf O O O Hf O O Hf Hf O Hf O O Hf O Hf Hf O Hf O O O O O O Hf Hf Be Be O Be Be O O O O O Be O Be O Be Be", "tags": "1101111100111111100001001000011101100010000010000010101010100010111001111112221212212121112122112122222122211121121221121211111222122122111222111111111111111111", "positions_angstrom": [[8.835, 10.121, 15.323], [2.07, 4.276, 13.12], [5.498, 1.942, 7.958], [4.754, 8.088, 12.124], [10.436, 1.79, 10.299], [4.502, 6.19, 10.289], [2.975, 6.645, 9.742], [1.093, 0.716, 17.413], [8.62, 5.064, 6.859], [3.021, 6.167, 8.165], [6.136, 10.137, 16.726], [8.429, 4.642, 11.739], [5.552, 7.328, 10.8], [10.254, 1.242, 11.818], [3.638, 2.334, 12.601], [8.518, 3.539, 12.927], [6.932, 6.772, 11.448], [2.45, 4.68, 5.956], [6.457, 4.384, 8.187], [3.416, 8.642, 6.42], [3.221, 0.674, 7.598], [8.304, 5.845, 9.378], [1.993, 8.897, 7.215], [6.089, 3.212, 7.136], [1.856, 7.202, 17.446], [8.752, 9.887, 7.481], [2.376, 6.126, 6.65], [6.188, 8.374, 7.97], [5.011, 3.895, 6.133], [3.958, 1.77, 10.068], [3.255, 8.875, 11.646], [4.359, 1.324, 11.571], [9.232, 0.253, 6.181], [8.335, 6.071, 10.978], [2.219, 2.631, 13.284], [0.744, 7.982, 7.742], [3.233, 3.182, 7.951], [9.786, 8.64, 7.653], [0.973, 7.51, 9.244], [7.53, 5.58, 7.974], [8.826, 3.444, 6.76], [0.48, 1.343, 7.798], [0.002, 1.269, 6.239], [3.533, 9.895, 5.389], [7.652, 9.336, 14.552], [3.462, 3.5, 6.352], [7.404, 2.807, 6.288], [4.726, 8.61, 7.353], [8.807, 0.345, 8.8], [3.287, 2.171, 5.445], [7.114, 3.16, 13.682], [3.953, 1.818, 8.5], [5.886, 1.349, 11.989], [2.821, 0.724, 5.992], [1.848, 5.954, 10.821], [9.991, 2.781, 5.832], [9.013, 2.108, 12.391], [9.069, 2.975, 8.302], [5.348, 5.981, 15.279], [6.768, 6.92, 7.552], [9.789, 1.638, 8.859], [0.836, 6.633, 6.812], [5.186, 0.06, 15.478], [7.237, 9.408, 7.307], [3.167, 8.241, 10.152], [10.041, 10.151, 11.898], [3.9, 0.419, 16.503], [3.229, 7.18, 5.738], [1.272, 0.677, 5.478], [9.676, 6.993, 11.235], [1.076, 1.762, 12.586], [6.015, 8.358, 9.609], [1.702, 5.301, 15.49], [5.781, 1.445, 14.806], [3.74, 3.67, 16.95], [10.123, 5.303, 22.562], [2.066, 5.309, 22.601], [7.634, 3.561, 20.793], [2.506, 1.927, 16.756], [0.918, 0.054, 22.182], [0.974, 8.924, 18.831], [10.16, 3.553, 20.604], [2.067, 8.803, 22.601], [6.553, 4.918, 15.758], [4.867, 5.315, 22.543], [10.131, 10.434, 18.431], [3.498, 8.808, 21.066], [10.086, 3.62, 18.476], [10.305, 5.776, 14.796], [9.697, 6.418, 16.681], [4.869, 1.814, 22.544], [3.722, 8.804, 18.713], [10.16, 7.055, 20.605], [4.909, 7.06, 20.584], [0.85, 6.507, 13.254], [6.288, 8.966, 18.887], [8.751, 5.311, 21.089], [1.934, 8.64, 12.492], [8.75, 1.811, 21.088], [0.918, 7.056, 22.183], [7.636, 7.063, 20.793], [6.159, 0.063, 22.176], [4.868, 8.812, 22.54], [10.466, 8.521, 12.997], [0.919, 3.555, 22.183], [2.38, 0.055, 20.783], [4.908, 3.558, 20.588], [3.888, 1.763, 18.866], [8.942, 8.63, 18.994], [3.78, 5.388, 18.955], [6.16, 3.562, 22.176], [6.325, 2.438, 17.514], [9.014, 7.19, 14.02], [7.308, 5.313, 22.606], [1.234, 3.392, 17.42], [2.382, 3.558, 20.786], [10.123, 8.811, 22.56], [5.373, 7.13, 18.455], [6.144, 7.176, 14.397], [2.069, 1.804, 22.601], [7.14, 7.411, 17.284], [6.16, 7.063, 22.173], [8.951, 5.36, 18.984], [6.29, 5.263, 18.573], [2.381, 5.227, 17.434], [7.842, 5.564, 17.282], [10.244, 9.619, 14.628], [3.499, 1.808, 21.069], [7.31, 1.814, 22.611], [7.632, 0.064, 20.794], [5.021, 3.586, 18.467], [7.307, 8.814, 22.607], [3.498, 5.31, 21.068], [4.967, 10.436, 18.363], [2.379, 7.058, 20.782], [8.75, 8.814, 21.087], [9.292, 1.785, 18.942], [0.919, 5.312, 18.844], [2.266, 2.312, 14.854], [4.907, 0.061, 20.588], [10.127, 1.805, 22.557], [10.158, 0.051, 20.602], [0.011, 7.104, 18.514], [7.334, 2.672, 15.794], [0.485, 6.78, 10.431], [7.648, 7.832, 14.403], [4.215, 5.355, 14.35], [2.765, 4.98, 14.426], [5.264, 8.303, 13.694], [4.61, 6.582, 16.63], [9.461, 4.151, 14.099], [8.86, 9.737, 16.936], [8.581, 1.233, 15.363], [8.769, 3.738, 16.875], [1.645, 5.558, 12.336], [4.737, 9.502, 14.383], [7.674, 8.793, 17.922], [3.652, 10.391, 11.656], [6.197, 1.913, 13.343], [2.28, 8.458, 18.183]]}, "structure_after_r2SCAN": {"cell_angstrom": [10.5, 10.5, 28.0], "elements": "Si O O O O O Si O O O O O Si Si O Si O O O Si O O O Si O Si Si Si O O Si Si O Si Si Si O O O Si Si O Si O O Si O O O O O Si O Si O O O O Si O Si O Si O O O O O O O O O O O O O O O Hf Hf O O O O O Hf Hf Hf Hf O O O O O O O Hf O Hf Hf O Hf O Hf Hf O O O O O Hf O O O O O O Hf O O O Hf O O Hf Hf O Hf O O Hf O Hf Hf O Hf O O O O O O Hf Hf Be Be O Be Be O O O O O Be O Be O Be Be", "tags": "1101111100111111100001001000011101100010000010000010101010100010111001111112221212212121112122112122222122211121121221121211111222122122111222111111111111111111", "positions_angstrom": [[8.957, 10.054, 15.289], [2.184, 4.233, 13.066], [5.498, 1.942, 7.958], [4.809, 8.027, 12.111], [10.469, 1.77, 10.284], [4.561, 6.159, 10.26], [3.032, 6.616, 9.736], [1.226, 0.646, 17.326], [8.62, 5.064, 6.859], [3.021, 6.167, 8.165], [6.281, 10.065, 16.645], [8.487, 4.606, 11.71], [5.607, 7.294, 10.783], [10.326, 1.206, 11.796], [3.74, 2.265, 12.611], [8.597, 3.505, 12.893], [6.983, 6.743, 11.438], [2.45, 4.68, 5.956], [6.457, 4.384, 8.187], [3.416, 8.642, 6.42], [3.221, 0.674, 7.598], [8.325, 5.835, 9.367], [1.993, 8.897, 7.215], [6.089, 3.212, 7.136], [2.071, 7.119, 17.415], [8.752, 9.887, 7.481], [2.376, 6.126, 6.65], [6.188, 8.374, 7.97], [5.011, 3.895, 6.133], [3.97, 1.771, 10.069], [3.329, 8.842, 11.639], [4.448, 1.292, 11.538], [9.232, 0.253, 6.181], [8.385, 6.043, 10.965], [2.307, 2.586, 13.242], [0.744, 7.982, 7.742], [3.233, 3.182, 7.951], [9.786, 8.64, 7.653], [0.964, 7.532, 9.249], [7.53, 5.58, 7.974], [8.826, 3.444, 6.76], [0.48, 1.343, 7.798], [0.002, 1.269, 6.239], [3.533, 9.895, 5.389], [7.798, 9.273, 14.479], [3.462, 3.5, 6.352], [7.404, 2.807, 6.288], [4.726, 8.61, 7.353], [8.807, 0.345, 8.8], [3.287, 2.171, 5.445], [7.192, 3.126, 13.638], [3.953, 1.818, 8.5], [5.983, 1.338, 11.927], [2.821, 0.724, 5.992], [1.892, 5.924, 10.787], [9.991, 2.781, 5.832], [9.092, 2.07, 12.378], [9.069, 2.975, 8.302], [5.502, 5.903, 15.234], [6.768, 6.92, 7.552], [9.789, 1.638, 8.859], [0.836, 6.633, 6.812], [5.314, -0.0, 15.42], [7.237, 9.408, 7.307], [3.198, 8.207, 10.151], [10.122, 10.114, 11.899], [4.042, 0.35, 16.461], [3.229, 7.18, 5.738], [1.272, 0.677, 5.478], [9.723, 6.955, 11.236], [1.166, 1.73, 12.532], [6.036, 8.354, 9.611], [1.854, 5.23, 15.445], [5.898, 1.385, 14.751], [3.914, 3.577, 16.894], [10.35, 5.214, 22.512], [2.293, 5.22, 22.551], [7.861, 3.472, 20.743], [2.65, 1.851, 16.688], [1.145, -0.035, 22.132], [1.174, 8.866, 18.749], [10.387, 3.464, 20.555], [2.294, 8.714, 22.551], [6.714, 4.858, 15.714], [5.094, 5.226, 22.493], [10.303, 10.36, 18.377], [3.725, 8.719, 21.017], [10.266, 3.539, 18.428], [10.444, 5.701, 14.767], [9.888, 6.34, 16.652], [5.096, 1.725, 22.495], [3.928, 8.722, 18.651], [10.387, 6.966, 20.555], [5.136, 6.971, 20.535], [0.96, 6.464, 13.223], [6.497, 8.9, 18.827], [8.978, 5.222, 21.039], [2.024, 8.627, 12.508], [8.977, 1.722, 21.039], [1.145, 6.967, 22.134], [7.863, 6.974, 20.744], [6.386, -0.026, 22.127], [5.094, 8.723, 22.491], [10.552, 8.477, 12.984], [1.146, 3.466, 22.134], [2.607, -0.034, 20.733], [5.134, 3.469, 20.538], [4.084, 1.682, 18.832], [9.146, 8.522, 18.937], [3.974, 5.292, 18.903], [6.387, 3.473, 22.126], [6.483, 2.348, 17.448], [9.127, 7.105, 14.034], [7.534, 5.224, 22.556], [1.415, 3.312, 17.389], [2.609, 3.469, 20.736], [10.35, 8.722, 22.511], [5.565, 7.06, 18.408], [6.262, 7.119, 14.357], [2.296, 1.715, 22.551], [7.329, 7.33, 17.229], [6.387, 6.974, 22.124], [9.144, 5.272, 18.935], [6.475, 5.18, 18.522], [2.563, 5.144, 17.382], [8.017, 5.481, 17.248], [10.38, 9.546, 14.628], [3.726, 1.718, 21.019], [7.537, 1.725, 22.561], [7.859, -0.025, 20.745], [5.193, 3.5, 18.415], [7.534, 8.725, 22.557], [3.725, 5.221, 21.019], [5.169, 10.372, 18.301], [2.606, 6.969, 20.732], [8.977, 8.724, 21.038], [9.483, 1.703, 18.9], [1.112, 5.23, 18.796], [2.34, 2.272, 14.813], [5.134, -0.028, 20.538], [10.354, 1.716, 22.508], [10.385, -0.038, 20.552], [0.226, 7.025, 18.466], [7.485, 2.612, 15.73], [0.528, 6.757, 10.417], [7.765, 7.764, 14.383], [4.36, 5.279, 14.312], [2.904, 4.927, 14.367], [5.357, 8.229, 13.66], [4.782, 6.496, 16.595], [9.548, 4.097, 14.07], [8.981, 9.683, 16.904], [8.718, 1.168, 15.293], [8.928, 3.65, 16.832], [1.728, 5.513, 12.297], [4.846, 9.44, 14.336], [7.878, 8.694, 17.893], [3.772, 10.344, 11.611], [6.282, 1.877, 13.297], [2.485, 8.398, 18.117]]}, "run_times": ["melt and quench of 2 cells with the learned potential PET-MAD, 64 runs (160 atoms): 2,552 to 5,423 s each on 4 vCPUs (AMD EPYC, Intel Xeon).", "r²SCAN relaxation, 127 runs (160 atoms): 100 to 763 s each on 16 vCPUs (AMD EPYC, Intel Xeon).", "HSE06 single point, 4 runs (160 atoms): 381 to 795 s each on 16 vCPUs (AMD EPYC, Intel Xeon)."]}